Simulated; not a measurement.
{"formula": "MgZn4S5", "space_group": "P3m1", "property": "point defect", "of": {"defect": "Zn on S's site", "site": ["S", "1b", "1/3", "2/3", 0.8233]}, "method": {"name": "HSE06 supercell at one k-point, with the atoms held where r²SCAN left them after a search in PBEsol, and corrected for its size", "program": "VASP 6.6.1, with our DFT code for the band gap and the permittivities, and pydefect 0.10.1 for the correction", "known_error": "This sort of defect wasn't checked systematically, but donors' levels deeper than 0.1 eV were 0.3 eV from measured ones on average, and anion vacancies' 0.5 eV."}, "notes": ["Only the nearest neighbours are listed, so longer bonds may be left out.", "The remaining notes are on the crystal's structure and ground state.", "The gap in r²SCAN is typically 20 to 30% too narrow, by our tests."], "caution": "Some of these results are doubtful; see the notes after them.", "structure": {"cell": {"a": 3.844, "c": 31.549}, "sites": [["Mg", "1a", 0, 0, 0], ["Mg", "1a", 0, 0, 0.2048], ["Zn", "1a", 0, 0, 0.4055], ["Zn", "1a", 0, 0, 0.6023], ["Zn", "1a", 0, 0, 0.7991], ["Zn", "1b", "1/3", "2/3", 0.1022], ["Zn", "1b", "1/3", "2/3", 0.3071], ["Zn", "1b", "1/3", "2/3", 0.5039], ["Zn", "1b", "1/3", "2/3", 0.7007], ["Zn", "1b", "1/3", "2/3", 0.8974], ["S", "1a", 0, 0, 0.1269], ["S", "1a", 0, 0, 0.3313], ["S", "1a", 0, 0, 0.5281], ["S", "1a", 0, 0, 0.725], ["S", "1a", 0, 0, 0.9221], ["S", "1b", "1/3", "2/3", 0.0283], ["S", "1b", "1/3", "2/3", 0.2331], ["S", "1b", "1/3", "2/3", 0.4297], ["S", "1b", "1/3", "2/3", 0.6266], ["S", "1b", "1/3", "2/3", 0.8233]], "relaxed_in": "r²SCAN", "starting_structure": "a calculated one from the Alexandria database"}, "values": {"host_band_gap_eV": 3.45, "stable_charges": [2, 1, 0, -1], "transition_levels": [{"charges": "+2/+1", "above_valence_band_eV": 1.82, "below_conduction_band_eV": 1.63}, {"charges": "+1/0", "above_valence_band_eV": 2.11, "below_conduction_band_eV": 1.34}, {"charges": "0/-1", "above_valence_band_eV": 3.02, "below_conduction_band_eV": 0.43}]}, "ground_state": {"method": "r²SCAN", "program": "our DFT code", "energy_above_hull_meV_per_atom": 18, "magnetic_order": "none"}, "notes_on_the_results": {"notes": ["Charges from +2 to −4 were calculated, in a supercell of 180 atoms whose images lie 11.5 Å apart. There, at one mean-value k-point, away from Γ, VASP relaxed 22 defect structures with PBEsol, and then, with r²SCAN, the best at each charge that the defect held. A relaxation stops, often at its first step in the second functional, once it is predicted to gain under 4 meV more in the first or 8 meV in the second, and that gain is counted. One that runs out of steps may have up to 50 meV left. The size correction (after Kumagai and Oba) uses a static permittivity of 8.0 to 8.2 by axis. Of three sites it is on the one that is lowest at a charge of −4, by 0.07 and 0.07 eV in PBEsol. Its other charges were started only there, and on another site its levels may differ. Of the ten sites that S has, only three were calculated.", "VASP then ran HSE06 on five of the defect's structures and on the perfect cell, with the atoms held. Those are the states that were stable in r²SCAN or might become so, and the hybrid hasn't tested any other charge. The valence-band top is the perfect cell's highest level, moved by r²SCAN's step from its k-point to the true top, and the gap of 3.5 eV is HSE06's by our DFT code.", "As the Fermi level rises through the gap, the defect's charge goes from +2 to +1, then 0, then −1. (+2/+1) lies 1.82 eV above the valence-band top and 1.63 eV below the conduction-band bottom. (+1/0) lies 2.11 eV above the valence-band top and 1.34 eV below the conduction-band bottom. (0/−1) lies 3.02 eV above the valence-band top and 0.43 eV below the conduction-band bottom.", "Counting from the valence-band top, the study from r²SCAN's energies, in the same gap, has (+2/+1) at 1.69 eV; (+1/0) at 2.00 eV; (0/−1) at 2.88 eV; (−1/−2) at 3.45 eV.", "At a charge of −1, with one unpaired electron and 71% of the atoms' spin on three Zn, it has 4 Zn at 2.33 to 2.47 Å, where S had 4 Zn at 2.34 Å, and lies 0.3 Å off the site, and one Zn atom has moved 1.1 Å off its site. At a charge of 0, it has 4 Zn at 2.39 to 2.51 Å, where S had 4 Zn at 2.34 Å, and lies 0.3 Å off the site, and 2 Zn atoms have moved 0.6 to 0.8 Å off their sites. At a charge of +1, with one unpaired electron and 70% of the atoms' spin on three Zn, it has 4 Zn at 2.45 to 2.88 Å, where S had 4 Zn at 2.34 Å. At a charge of +2, it has 4 Zn at 2.80 to 2.87 Å, where S had 4 Zn at 2.34 Å.", "HSE06 often makes so wide a gap too narrow, by a few tenths of an eV or, in the widest, by over 2 eV, so levels may lie further from one edge or both than is given, and one just inside the true gap may be missed."]}, "run_times": {"this_property": ["Our DFT code, r²SCAN single point (20 atoms, 36 k-points): 17 s on 4 vCPUs (AMD EPYC).", "Our DFT code, HSE06 single point (20 atoms, 36 k-points): 94 s on 16 vCPUs (AMD EPYC).", "Our DFT code, r²SCAN single point with band energies (20 atoms, 64 k-points, bands at 4 k-points): 37 s on 4 vCPUs (AMD EPYC).", "Our DFT code, r²SCAN DFPT Γ-point phonons, permittivity and Born charges with their ground state (20 atoms, 49 k-points, further k-points of its own for the field's response): 2.1 min on 16 vCPUs (AMD EPYC).", "pydefect, finite-size charge corrections, 27 runs: 2 to 4 s each on 4 vCPUs, summing to 94 s.", "Its runs, timed or not, include those on the perfect crystal, and the semilocal search for the defect's structures."]}}